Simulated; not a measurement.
{"formula": "Sc5IrPt4", "space_group": "P4/mmm", "property": "plasma frequency and Fermi velocity", "method": {"name": "r²SCAN", "program": "The DFT code and BoltzTraP2 26.3.1", "known_error": "In our tests on 28 metals, its plasma frequencies missed the measured ones by 13% in the median and were mostly too high, most of all in the magnets Fe and FeSn, at 1.7 and 2.6 times the measured."}, "notes": ["BoltzTraP2 interpolated the bands from 1965 irreducible k-points. The sums over the Fermi surface are at 300 K, without spin–orbit coupling. The plasma frequency is Drude's, unscreened. All electrons are taken to have one mean free path λ, which isn't calculated. Correlations that make electrons heavier are left out.", "These are the figures of the magnetic order that is given, and can change much with that order."], "caution": "The crystal's structure or ground state is in some doubt; see the notes after the results.", "values": {"plasma_frequency_eV": 6.16, "rms_fermi_velocity_1e5_m_per_s": 7.27, "resistivity_times_mean_free_path_1e-16_ohm_m2": 9.86, "lowest_plasma_frequency_eV": 5.51, "highest_plasma_frequency_eV": 6.46, "resistivity_times_mean_free_path_along_best_axis_1e-16_ohm_m2": 8.99, "resistivity_times_mean_free_path_along_worst_axis_1e-16_ohm_m2": 12.3, "spin_polarisation_of_current_percent": 7}, "structure": {"cell": {"a": 3.26, "c": 16.455}, "sites": [["Sc", "1a", 0, 0, 0], ["Sc", "2g", 0, 0, 0.2022], ["Sc", "2g", 0, 0, 0.4028], ["Ir", "1d", 0.5, 0.5, 0.5], ["Pt", "2h", 0.5, 0.5, 0.1015], ["Pt", "2h", 0.5, 0.5, 0.3024]], "relaxed_in": "r²SCAN", "starting_structure": "a calculated one from the Alexandria database"}, "ground_state": {"method": "r²SCAN", "program": "dft", "energy_above_hull_meV_per_atom": 17, "magnetic_order": "ferromagnetic", "kind_of_order_is_decided_in_this_method": false}, "notes_on_the_results": {"notes": ["The plasma frequency is 6.46 eV in the ab plane and 5.51 along c, with a root mean square of 6.16.", "The resistivity times λ is 8.99 × 10⁻¹⁶ Ω m² in the ab plane and 12.3 along c, with a harmonic mean of 9.86.", "The mean plasma frequency is 4.50 eV for the majority spin and 4.20 eV for the minority spin, which add in squares. In these sums the two spins have 0.25 and 0.23 states per eV and atom, with root-mean-square velocities of 7.34 and 7.19 × 10⁵ m/s. With one relaxation time, the current's spin polarisation is 7%, in favour of the majority spin.", "The remaining notes are on the crystal's structure and ground state.", "The magnetic order is undecided, since the lowest states are too close to rank with confidence. DFT often gives a metal weak moments that the real one lacks, so this one's may not be real."]}, "run_times": {"this_property": ["r²SCAN single point with band energies, 13 runs (10 atoms, 484 k-points, spin-polarised): from 16 s (bands at 56 k-points) to 45 s (bands at 320 k-points) on 16 vCPUs (AMD EPYC), summing to 6.9 min.", "BoltzTraP2, band interpolation and Boltzmann transport, 5 runs (10 atoms, 20 bands): from 23 s (128 irreducible k-points) to 54 s (1,965 irreducible k-points) on 4 vCPUs (AMD EPYC), summing to 2.7 min.", "Together these used 2.0 vCPU-hours."]}}